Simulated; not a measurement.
{"formula": "SrLaRh4", "space_group": "F-43m", "property": "electric field gradients and quadrupole couplings", "method": {"name": "r²SCAN", "program": "dft", "known_error": "In our tests on 74 crystals, 83 quadrupole couplings of various elements lay typically 10% from the measured ones, and within 25% four times in five, though small ones can be far off."}, "notes": ["The gradients are for atoms at rest. Vzz is the tensor's principal value of largest size."], "structure": {"cell": {"a": 7.673}, "sites": [["Sr", "4a", 0, 0, 0], ["La", "4c", 0.25, 0.25, 0.25], ["Rh", "16e", 0.625, 0.625, 0.625]], "relaxed_in": "r²SCAN", "starting_structure": "a calculated one from the Alexandria database"}, "values": {"sites": {"Sr": {"Vzz_1e21_V_per_m2": 0.0}, "La": {"Vzz_1e21_V_per_m2": 0.0}, "Rh": {"Vzz_1e21_V_per_m2": -5.46, "asymmetry": 0.0, "Vzz_axis": "along ⟨111⟩"}}}, "ground_state": {"method": "r²SCAN", "program": "dft", "energy_above_hull_meV_per_atom": 0, "magnetic_order": "none"}, "notes_on_the_results": {"notes": ["Among the atoms of Rh, Vzz lies along 4 different directions.", "By Löwdin's projections, Rh's d orbitals hold 8.32 electrons, and dxy + dx²−y² − (dxz + dyz)/2 − dz² is +0.25, with z along the axis of Vzz. These counts move charge from anions to cations, so they compare only between sites with like neighbours, and to about 0.03 electron. A positive imbalance makes Vzz more positive, but uneven p orbitals, which aren't counted, often outweigh it."]}, "run_times": {"this_property": ["r²SCAN single point with electric field gradients, 2 runs (6 atoms): 16 s (12×12×12 k-mesh) and 29 s (15×15×15 k-mesh) on 4 vCPUs (AMD EPYC).", "r²SCAN single point (6 atoms, 9×9×9 k-mesh): 12 s on 4 vCPUs (AMD EPYC).", "Together these used 3.8 vCPU-minutes."]}}